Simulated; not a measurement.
{"formula": "GeSF2", "space_group": "Pnna", "property": "orbital make-up of the electronic states", "method": {"name": "r²SCAN+rVV10, with Löwdin's projections of the states", "program": "our DFT code", "known_error": "In our tests on 61 crystals, our DFT code and VASP agreed within 0.05 eV on a centre and 1 point on a share nine times in ten, but another choice of orbitals often changes a share by 10 to 60% of itself, and typically moves a centre by 0.1 eV, or by 0.3 for an early metal's d and 0.7 for a metal's p."}, "notes": ["Our DFT code projects the states on free atoms' orbitals, made orthogonal by Löwdin's method, and our own script averages over energy, so counts and shares are approximate.", "A shell's centre is the mean energy of the middle 80% of its filled states, over all its element's atoms, and its marks are the means around their 10% and 90% points. Its count includes its share of the bonds, so a formally empty shell has one too.", "What a shell has below the lowest energy that is counted, as in the 2s bands of N, O and F, is left out, so its count can be short.", "Energies are from the valence-band top, and states are counted down to −12 eV, or −17 for Ge 4s. A shell may have gaps between its marks, so its centre is a mean and needn't be a level. Weight in a distant band can pull a mark far out, and the centre too.", "The shares of the highest filled and the lowest empty state are means over any states that are degenerate with them. Those within 0.3 eV can differ, since a flatter band nearby can outweigh that state.", "The rest of the states lies in shells that aren't named, such as most elements' outer s, or in no orbital, as between the atoms.", "The remaining notes are on the crystal's structure and ground state.", "The gap of a halide in r²SCAN+rVV10 is typically 25 to 35% too narrow, by our tests."], "values": {"filled_shells": {"Ge 4s": {"electrons_per_atom": 0.9, "centre_eV": -8.8, "lower_mark_eV": -13.4, "upper_mark_eV": -4.7}, "Ge 4p": {"electrons_per_atom": 1.1, "centre_eV": -4.45, "lower_mark_eV": -6.0, "upper_mark_eV": -1.7}, "S 3p": {"electrons_per_atom": 4.4, "centre_eV": -1.93, "lower_mark_eV": -5.3, "upper_mark_eV": -0.3}, "F 2p": {"electrons_per_atom": 5.5, "centre_eV": -4.06, "lower_mark_eV": -6.2, "upper_mark_eV": -2.8}}, "shares_within_0.3_eV_of_the_valence_band_top_percent": {"S 3p": 92, "F 2p": 4, "Ge 4p": 2, "the rest": 2}, "shares_within_0.3_eV_of_the_conduction_band_bottom_percent": {"Ge 4s": 47, "S 3p": 26, "F 2p": 11, "Ge 4p": 2, "the rest": 14}, "shares_of_the_highest_filled_state_percent": {"S 3p": 95, "F 2p": 3, "Ge 4p": 1, "the rest": 1}, "shares_of_the_lowest_empty_state_percent": {"Ge 4s": 49, "S 3p": 25, "F 2p": 11, "the rest": 15}}, "structure": {"cell": {"a": 5.794, "b": 4.618, "c": 10.921}, "sites": [["Ge", "4c", 0.25, 0, 0.143], ["S", "4d", -0.0038, 0.25, 0.25], ["F", "8e", 0.0963, 0.7285, 0.4501]], "relaxed_in": "r²SCAN+rVV10", "starting_structure": "a calculated one from the Alexandria database"}, "ground_state": {"method": "r²SCAN+rVV10", "program": "our DFT code", "energy_above_hull_meV_per_atom": 31, "magnetic_order": "none"}, "run_times": {"this_property": ["Our DFT code, r²SCAN+rVV10 single point with density of states (16 atoms, 90 k-points, 600-point k-mesh for the density of states): 22 s on 16 vCPUs (AMD EPYC)."]}}